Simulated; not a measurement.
{"material": "amorphous SiO₂/largely crystalline HfO₂ with an oxide layer of 50% V and 50% W", "family": "dipole layers between amorphous silica and largely crystalline hafnia", "design": {"dopant": "V", "codopant": "W", "share": 50}, "added_cations_1e14_per_cm2": {"V": 3.63, "W": 3.63}, "method": "Learned potentials made this structure. NEP89 quenched the two films, and PET-MAD relaxed them, and then, with every mass set to 25 u, melted the middle of the stack at 5000 K, held it at 3200 K for 4.5 ps, cooled it to 1400 K in 9 ps and then to 100 K, and relaxed it. r²SCAN at 500 eV (PAW, Γ point, dipole correction) then relaxed it for up to 12 steps, towards 0.12 eV/Å. Atoms tagged 0 stayed where the potentials put them, and those tagged 2 moved as one body. The undoped stacks' and crystalline oxides' values were calculated beforehand in the DFT code, with the same PAW files. A threshold shift is the vacuum step of a blank, which is the same stack with a layer of HfO₂, less this stack's. Each film's order is measured by the strongest Bragg peak of its outermost 12 cations, which is 1 in a perfect crystal. With only that many atoms, even a glass has a sizeable peak by chance. They are mostly atoms that are held during the melt, so either film can be less ordered nearer the layer. A cell counts only if a chain of bonds to oxygen joins the silica to the hafnia. By our own rule, a bond is within 1.25 times the sum of two covalent radii, or 3.1 Å for Ag, Cd, Hg, Tl, Pb, Bi and Po. This test wasn't applied to the blank's cells, or to those of the check against measurements.", "check_against_measurements": "This method missed its check: for six elements, differences between mean shifts were 0.32 V off, where 0.25 was allowed and predicting no change gives 0.44. That supports a large change's direction, and not its size. The other quantities are unchecked. No measured shift was compared for V. No measured shift was compared for W.", "limits": "There is no silicon channel, gate metal or fixed charge, and the layer was put at the interface by hand. The potentials have no explicit long-range electrostatics. PET-MAD's energies favour large dipoles more than r²SCAN's do, so it probably exaggerates differences between layers. The slab's free faces can set its gap. The melt's height is fixed by an assumed volume for each oxide, which the added thickness mostly repeats.", "zero_of_the_shifts": "The blank only adds HfO₂ to HfO₂, which should shift nothing, yet its vacuum step lies 0.26 ± 0.05 V from that of the stack with no layer, for an unknown cause. So the zero of these shifts is unsure by about that much, and those from the blank were mostly more negative than the measured ones. This layer's mean shift is negative from the blank and positive from the stack with no layer, so the calculation doesn't show which way it moves a threshold.", "threshold_shift_of_all_cells_V": {"mean": -0.227, "standard_error": 0.069, "cells": 107, "mean_from_the_stack_with_no_layer": 0.031}, "r2SCAN": {"vacuum_step_hafnia_less_silica_eV": -0.761, "slab_gap_eV": 2.288, "highest_filled_state_shares": {"O": 0.94, "Si": 0.0, "Hf": 0.04, "W": 0.01, "V": 0.0}, "lowest_empty_state_shares": {"O": 0.32, "Si": 0.0, "Hf": 0.02, "W": 0.15, "V": 0.52}, "threshold_shift_V": -0.656, "largest_force_left_eV_per_angstrom": 0.05, "dopants": {"V": {"effective_coordination_number": 3.81, "oxygen_bond_angstrom": 1.729, "share_of_its_oxygens_on_Si": 0.17, "share_of_its_oxygens_on_Hf": 0.67}, "W": {"effective_coordination_number": 4.67, "oxygen_bond_angstrom": 1.841, "share_of_its_oxygens_on_Si": 0.26, "share_of_its_oxygens_on_Hf": 0.42}}, "strongest_Bragg_peak_of_the_outermost": {"Hf": 1.0, "Si": 0.7}, "fewest_bonds_to_cut_to_part_the_films": 6, "Si_O_Si_bridges": 43, "oxygens_on_one_Si": 10, "O_O_bonds": 0}, "structure_from_the_learned_potentials": {"cell_angstrom": [10.5, 10.5, 31.0], "elements": "O O O O O O Si O O O O O Si Si O O Si O O Si O O Si Si O O O Si O Si Si O O O O O Si O O O Si O O Si Si Si O Si Si Si Si Si O O Si Si O O O O O Si O O Si O O O O O O O Hf O Hf Hf O Hf Hf Hf O Hf O O O O O O O Hf Hf O Hf Hf O O O O Hf O O O Hf O O O O Hf O O O O O Hf O O O Hf Hf Hf O Hf O O O Hf Hf O O O O O O O O O O Hf Hf O O O Hf O O W V O O O O O O O O W O O O O V V O V O W O W O O O O O O", "tags": "110111010000111101000011111101010110011010100010111110011111100110000001211121212222122121212111212211212112111221112111122221221122122221211122111111111111111111111111111111", "positions_angstrom": [[8.929, 4.013, 11.447], [7.127, 8.614, 12.692], [5.738, 10.232, 6.596], [3.242, 6.979, 15.514], [2.122, 9.124, 16.695], [4.58, 2.055, 10.463], [6.43, 6.566, 7.824], [9.61, 8.672, 11.725], [1.25, 0.537, 7.709], [0.655, 1.933, 5.588], [3.642, 8.702, 7.034], [6.142, 5.999, 9.346], [9.041, 6.311, 15.034], [4.818, 6.302, 10.201], [10.052, 1.328, 9.386], [4.166, 3.483, 12.685], [0.728, 7.141, 8.225], [2.169, 1.756, 9.82], [9.621, 7.134, 5.678], [8.644, 1.46, 8.563], [10.139, 5.967, 7.982], [3.02, 0.403, 5.916], [6.415, 7.169, 12.587], [8.699, 1.335, 13.512], [0.784, 0.426, 15.351], [6.378, 3.678, 11.348], [1.616, 0.115, 12.9], [0.975, 10.224, 16.777], [0.461, 9.756, 5.483], [8.695, 8.792, 13.068], [0.999, 1.764, 8.746], [10.274, 6.208, 11.888], [2.16, 6.698, 7.573], [0.751, 7.427, 9.798], [7.779, 2.426, 9.552], [4.944, 6.432, 7.11], [1.363, 0.512, 6.092], [7.933, 1.707, 12.15], [10.201, 1.908, 13.52], [7.773, 0.113, 8.337], [3.56, 0.911, 9.933], [8.379, 9.39, 6.166], [7.531, 6.411, 15.777], [7.14, 9.61, 7.224], [4.124, 10.233, 6.973], [3.674, 7.267, 7.745], [4.178, 4.824, 10.455], [10.28, 2.947, 6.573], [0.306, 7.626, 11.324], [1.093, 1.191, 13.981], [2.59, 9.492, 12.276], [7.776, 2.935, 11.084], [10.192, 6.092, 16.108], [0.056, 8.493, 7.63], [9.87, 8.713, 6.177], [4.794, 3.488, 11.194], [9.028, 5.091, 13.947], [1.666, 8.209, 11.951], [7.581, 6.155, 12.137], [5.163, 9.479, 20.991], [8.805, 10.249, 13.727], [9.252, 5.818, 6.626], [8.962, 2.128, 7.111], [5.224, 7.135, 11.509], [8.98, 5.351, 12.34], [9.746, 4.379, 5.982], [3.961, 7.389, 9.34], [6.796, 8.162, 7.887], [7.65, 5.815, 7.032], [4.055, 0.388, 8.467], [0.745, 3.134, 7.889], [3.354, 10.185, 10.996], [5.208, 6.672, 23.987], [10.085, 4.7, 20.713], [1.726, 0.354, 20.028], [5.336, 5.6, 20.302], [5.208, 2.788, 25.46], [7.035, 8.518, 21.335], [3.458, 4.085, 25.09], [1.572, 5.691, 19.982], [1.708, 2.789, 25.462], [6.959, 9.336, 25.088], [10.458, 0.306, 23.702], [6.958, 2.835, 23.506], [6.203, 1.986, 19.631], [5.211, 8.041, 25.458], [5.208, 10.481, 25.512], [2.017, 4.109, 21.217], [3.456, 2.834, 23.505], [3.256, 7.965, 17.794], [3.458, 9.335, 25.088], [8.628, 9.523, 21.973], [6.956, 4.085, 25.09], [8.745, 6.001, 20.068], [8.706, 8.208, 19.737], [1.755, 1.597, 21.866], [3.458, 0.307, 23.698], [5.263, 1.598, 21.928], [8.706, 6.671, 23.988], [10.462, 8.085, 23.501], [3.579, 6.633, 19.861], [8.736, 2.145, 21.733], [10.458, 9.332, 25.089], [0.137, 7.043, 19.988], [3.459, 5.557, 23.701], [8.577, 6.944, 21.866], [5.078, 4.137, 21.65], [1.708, 6.671, 23.986], [5.111, 10.438, 18.303], [7.705, 8.475, 17.531], [7.264, 4.62, 20.506], [8.709, 8.04, 25.459], [8.708, 10.482, 25.517], [6.856, 2.855, 21.391], [6.645, 7.07, 19.662], [1.603, 9.444, 21.526], [10.459, 2.832, 23.508], [0.117, 2.975, 21.435], [10.247, 8.525, 21.441], [3.55, 2.798, 21.379], [1.999, 6.487, 17.957], [5.209, 1.422, 23.987], [3.459, 8.084, 23.503], [1.708, 5.23, 25.513], [5.208, 5.231, 25.514], [1.387, 5.13, 16.551], [1.708, 1.421, 23.989], [8.71, 2.79, 25.462], [0.873, 4.375, 18.453], [4.004, 3.81, 19.306], [8.704, 5.231, 25.516], [6.957, 5.557, 23.7], [1.876, 6.839, 21.832], [6.962, 8.086, 23.502], [1.708, 8.039, 25.457], [6.961, 0.309, 23.7], [1.709, 10.48, 25.515], [3.362, 8.177, 21.309], [10.457, 4.085, 25.092], [3.585, 1.208, 20.016], [5.231, 6.991, 21.838], [7.286, 10.198, 19.786], [8.71, 1.422, 23.991], [10.456, 5.557, 23.702], [7.825, 1.884, 14.827], [8.734, 9.718, 18.716], [5.326, 0.477, 19.795], [5.839, 0.044, 15.483], [8.302, 5.824, 18.124], [3.228, 5.917, 13.049], [9.383, 2.545, 17.682], [5.805, 5.152, 18.08], [1.112, 3.09, 16.399], [10.166, 10.163, 19.821], [5.204, 7.491, 17.334], [6.759, 1.262, 16.208], [1.386, 0.84, 17.894], [0.621, 2.107, 19.734], [1.419, 3.959, 11.867], [2.836, 9.099, 19.408], [0.452, 2.639, 17.917], [4.699, 3.878, 17.751], [5.616, 6.886, 13.992], [3.86, 7.166, 13.995], [1.513, 4.877, 14.528], [2.421, 4.041, 13.223], [5.623, 2.555, 16.836], [6.939, 6.871, 17.473], [2.222, 2.348, 14.028], [7.794, 0.506, 17.437], [10.023, 9.644, 17.299], [3.545, 4.426, 16.725], [9.156, 7.713, 14.197], [3.61, 8.83, 13.372]]}, "structure_after_r2SCAN": {"cell_angstrom": [10.5, 10.5, 31.0], "elements": "O O O O O O Si O O O O O Si Si O O Si O O Si O O Si Si O O O Si O Si Si O O O O O Si O O O Si O O Si Si Si O Si Si Si Si Si O O Si Si O O O O O Si O O Si O O O O O O O Hf O Hf Hf O Hf Hf Hf O Hf O O O O O O O Hf Hf O Hf Hf O O O O Hf O O O Hf O O O O Hf O O O O O Hf O O O Hf Hf Hf O Hf O O O Hf Hf O O O O O O O O O O Hf Hf O O O Hf O O W V O O O O O O O O W O O O O V V O V O W O W O O O O O O", "tags": "110111010000111101000011111101010110011010100010111110011111100110000001211121212222122121212111212211212112111221112111122221221122122221211122111111111111111111111111111111", "positions_angstrom": [[9.01, 4.062, 11.492], [7.278, 8.648, 12.69], [5.738, 10.232, 6.596], [3.305, 7.001, 15.47], [2.676, 9.416, 16.659], [4.597, 2.132, 10.43], [6.43, 6.566, 7.824], [9.707, 8.798, 11.658], [1.25, 0.537, 7.709], [0.655, 1.933, 5.588], [3.642, 8.702, 7.034], [6.142, 5.999, 9.346], [9.382, 6.481, 15.022], [4.853, 6.357, 10.225], [10.061, 1.303, 9.372], [4.294, 3.584, 12.683], [0.728, 7.141, 8.225], [2.18, 1.777, 9.806], [9.621, 7.134, 5.678], [8.644, 1.46, 8.563], [10.139, 5.967, 7.982], [3.02, 0.403, 5.916], [6.53, 7.226, 12.603], [8.751, 1.431, 13.611], [1.084, 0.614, 15.38], [6.447, 3.748, 11.286], [1.621, 0.173, 12.87], [1.468, 10.454, 16.784], [0.461, 9.756, 5.483], [8.843, 8.896, 13.04], [0.999, 1.764, 8.746], [10.321, 6.301, 11.847], [2.16, 6.698, 7.573], [0.805, 7.468, 9.778], [7.843, 2.429, 9.602], [4.944, 6.432, 7.11], [1.363, 0.512, 6.092], [7.963, 1.822, 12.258], [10.262, 1.998, 13.59], [7.773, 0.113, 8.337], [3.589, 0.966, 9.922], [8.379, 9.39, 6.166], [7.909, 6.642, 15.799], [7.14, 9.61, 7.224], [4.124, 10.233, 6.973], [3.674, 7.267, 7.745], [4.203, 4.887, 10.479], [10.28, 2.947, 6.573], [0.371, 7.71, 11.297], [1.185, 1.297, 13.943], [2.63, 9.569, 12.268], [7.851, 2.988, 11.124], [10.595, 6.341, 16.046], [0.056, 8.493, 7.63], [9.87, 8.713, 6.177], [4.867, 3.552, 11.17], [9.279, 5.214, 13.989], [1.746, 8.267, 11.919], [7.651, 6.145, 12.231], [5.724, 9.81, 20.966], [8.899, 10.339, 13.728], [9.252, 5.818, 6.626], [8.962, 2.128, 7.111], [5.355, 7.21, 11.493], [9.092, 5.406, 12.383], [9.746, 4.379, 5.982], [3.961, 7.389, 9.34], [6.796, 8.162, 7.887], [7.65, 5.815, 7.032], [4.055, 0.388, 8.467], [0.745, 3.134, 7.889], [3.416, 10.259, 11.005], [5.798, 6.987, 23.987], [10.66, 5.003, 20.7], [2.308, 0.656, 20.008], [5.878, 5.895, 20.301], [5.797, 3.103, 25.46], [7.602, 8.834, 21.343], [4.047, 4.399, 25.09], [2.11, 5.987, 19.985], [2.298, 3.103, 25.462], [7.549, 9.65, 25.088], [11.048, 0.62, 23.702], [7.547, 3.149, 23.506], [6.819, 2.319, 19.654], [5.8, 8.355, 25.458], [5.797, 10.795, 25.512], [2.587, 4.425, 21.243], [4.046, 3.148, 23.505], [3.738, 8.233, 17.815], [4.048, 9.649, 25.088], [9.202, 9.821, 21.984], [7.545, 4.399, 25.09], [9.309, 6.303, 20.062], [9.243, 8.497, 19.745], [2.348, 1.9, 21.865], [4.048, 0.621, 23.698], [5.856, 1.908, 21.91], [9.296, 6.985, 23.988], [11.051, 8.4, 23.502], [4.127, 6.947, 19.843], [9.324, 2.469, 21.732], [11.048, 9.647, 25.089], [0.702, 7.361, 20.01], [4.049, 5.872, 23.701], [9.147, 7.253, 21.86], [5.649, 4.446, 21.664], [2.297, 6.985, 23.986], [5.834, 10.927, 18.218], [8.173, 8.768, 17.548], [7.824, 4.957, 20.535], [9.298, 8.354, 25.459], [9.297, 10.796, 25.517], [7.453, 3.196, 21.414], [7.151, 7.381, 19.637], [2.187, 9.76, 21.509], [11.049, 3.147, 23.508], [0.706, 3.282, 21.432], [10.822, 8.837, 21.448], [4.118, 3.109, 21.38], [2.443, 6.8, 17.98], [5.799, 1.736, 23.987], [4.049, 8.398, 23.503], [2.297, 5.545, 25.513], [5.797, 5.545, 25.515], [1.832, 5.45, 16.516], [2.298, 1.735, 23.99], [9.299, 3.104, 25.463], [1.391, 4.68, 18.434], [4.514, 4.12, 19.34], [9.294, 5.545, 25.516], [7.546, 5.871, 23.7], [2.455, 7.158, 21.831], [7.551, 8.4, 23.502], [2.297, 8.353, 25.457], [7.55, 0.623, 23.7], [2.299, 10.794, 25.515], [3.937, 8.482, 21.305], [11.047, 4.399, 25.092], [4.183, 1.508, 19.998], [5.797, 7.307, 21.829], [7.838, 10.506, 19.836], [9.3, 1.736, 23.991], [11.045, 5.871, 23.702], [7.934, 1.936, 14.963], [9.279, 10.006, 18.733], [5.937, 0.834, 19.81], [6.174, 0.004, 15.673], [8.818, 6.156, 18.13], [3.361, 6.064, 12.978], [9.91, 2.815, 17.792], [6.323, 5.406, 18.09], [1.597, 3.383, 16.384], [10.707, 10.491, 19.828], [5.647, 7.753, 17.314], [6.976, 1.285, 16.436], [1.886, 1.096, 17.873], [1.275, 2.439, 19.734], [1.516, 4.134, 11.802], [3.431, 9.422, 19.387], [0.989, 2.938, 17.922], [5.166, 4.167, 17.757], [5.709, 6.994, 14.005], [3.96, 7.273, 13.965], [1.732, 4.999, 14.487], [2.537, 4.151, 13.151], [5.922, 2.755, 16.884], [7.407, 7.163, 17.511], [2.312, 2.447, 13.878], [8.365, 0.751, 17.456], [10.577, 9.788, 17.362], [4.003, 4.738, 16.765], [9.444, 7.84, 14.115], [3.667, 8.934, 13.367]]}, "notes_on_the_results": {"note": "This is one small cell. Its step scatters from cell to cell by 0.6 to 1.2 V, depending on the layer, so only the mean of many is a prediction. A state's shares are as the DFT code divides it among the atoms, and another division would give other shares. In 26 of the 107 cells in the mean, cutting 3 bonds or fewer would part the two films. The other 81 have a mean shift of −0.27 ± 0.08 V."}, "run_times": ["melt and quench of 2 cells with the learned potential PET-MAD, 64 runs (174 atoms): 2,150 to 5,982 s each on 4 vCPUs (AMD EPYC, Intel Xeon).", "r²SCAN relaxation, 128 runs (174 atoms): 134 to 1,128 s each on 16 vCPUs (AMD EPYC, Intel Xeon).", "HSE06 single point (174 atoms): 727 s on 16 vCPUs (AMD EPYC)."]}